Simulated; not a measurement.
{"formula": "VSbO4", "space_group": "Pnna", "property": "infrared spectrum", "method": {"name": "r²SCAN, from the harmonic vibrations at Γ and the Born charges", "program": "dft", "known_error": "In our tests of r²SCAN on 200 measured infrared and Raman lines of 41 crystals, half of the frequencies were within 1.6% and nine in ten within 7%, soft ones worst, but no intensity was compared with a measurement."}, "notes": ["By symmetry, the optical modes are 8Ag + 9B1g + 10B2g + 9B3g, seen in Raman spectra alone; 8B1u + 9B2u + 8B3u, seen in infrared spectra alone; and 8Au, seen in neither.", "Only a few kinds of bond are examined in naming a mode's motion, so it may also stretch others.", "The lines are at their harmonic, transverse frequencies, and a negative one is imaginary. Stability away from Γ wasn't calculated. Intensities are areas, averaged over directions and for a mole of the formula as it's written. A relative one has the largest as 100, and is null where symmetry forbids the line. Brackets give the direction of the field that is absorbed. Only the main shares of the kinetic energy are given.", "The values leave out spin–orbit coupling.", "The remaining notes are on the crystal's structure and ground state.", "The gap in r²SCAN is typically 20 to 30% too narrow, by our tests."], "caution": "Some of these results are doubtful; see the notes after them.", "values": {"infrared_active_lines": 25, "strongest_line_cm-1": 572, "its_intensity_km_per_mol": 1640, "total_intensity_km_per_mol": 9269, "highest_polar_longitudinal_frequency_cm-1": 896, "lines": [{"frequency_cm-1": -15, "symmetry": "B2u (∥ b)", "relative_intensity": 3, "raman_active": false, "kinetic_energy": "O 56%, Sb 42%"}, {"frequency_cm-1": 56, "symmetry": "B2g", "relative_intensity": null, "raman_active": true, "kinetic_energy": "Sb 71%, O 21%"}, {"frequency_cm-1": 80, "symmetry": "B1g", "relative_intensity": null, "raman_active": true, "kinetic_energy": "O 95%", "motion": "turns VO₄ groups"}, {"frequency_cm-1": 89, "symmetry": "B3g", "relative_intensity": null, "raman_active": true, "kinetic_energy": "Sb 99%"}, {"frequency_cm-1": 96, "symmetry": "B2u (∥ b)", "relative_intensity": 2, "raman_active": false, "kinetic_energy": "Sb 55%, O 44%"}, {"frequency_cm-1": 106, "symmetry": "Au", "relative_intensity": null, "raman_active": false, "kinetic_energy": "Sb 88%"}, {"frequency_cm-1": 114, "symmetry": "B2g", "relative_intensity": null, "raman_active": true, "kinetic_energy": "Sb 39%, V 31%, O 29%", "motion": "shifts VO₄ groups"}, {"frequency_cm-1": 116, "symmetry": "B3u (∥ a)", "relative_intensity": 7, "raman_active": false, "kinetic_energy": "Sb 48%, O 27%, V 26%"}, {"frequency_cm-1": 119, "symmetry": "Ag", "relative_intensity": null, "raman_active": true, "kinetic_energy": "V 53%, O 47%", "motion": "shifts VO₄ groups"}, {"frequency_cm-1": 147, "symmetry": "B1u (∥ c)", "relative_intensity": 9, "raman_active": false, "kinetic_energy": "O 47%, Sb 34%, V 19%"}, {"frequency_cm-1": 153, "symmetry": "B1g", "relative_intensity": null, "raman_active": true, "kinetic_energy": "Sb 52%, V 24%, O 24%"}, {"frequency_cm-1": 154, "symmetry": "B3u (∥ a)", "relative_intensity": 0, "raman_active": false, "kinetic_energy": "O 63%, Sb 37%"}, {"frequency_cm-1": 156, "symmetry": "B2g", "relative_intensity": null, "raman_active": true, "kinetic_energy": "Sb 64%, V 21%, O 15%"}, {"frequency_cm-1": 156, "symmetry": "B2u (∥ b)", "relative_intensity": 48, "raman_active": false, "kinetic_energy": "O 53%, Sb 27%, V 19%"}, {"frequency_cm-1": 185, "symmetry": "B1g", "relative_intensity": null, "raman_active": true, "kinetic_energy": "V 43%, O 41%, Sb 16%", "motion": "shifts VO₄ groups"}, {"frequency_cm-1": 191, "symmetry": "B3u (∥ a)", "relative_intensity": 0, "raman_active": false, "kinetic_energy": "Sb 54%, O 40%"}, {"frequency_cm-1": 192, "symmetry": "B3g", "relative_intensity": null, "raman_active": true, "kinetic_energy": "Sb 80%, O 19%"}, {"frequency_cm-1": 194, "symmetry": "Ag", "relative_intensity": null, "raman_active": true, "kinetic_energy": "Sb 82%, O 18%"}, {"frequency_cm-1": 198, "symmetry": "B2u (∥ b)", "relative_intensity": 22, "raman_active": false, "kinetic_energy": "O 76%, V 21%"}, {"frequency_cm-1": 209, "symmetry": "B2g", "relative_intensity": null, "raman_active": true, "kinetic_energy": "O 93%", "motion": "turns VO₄ groups"}, {"frequency_cm-1": 221, "symmetry": "B1u (∥ c)", "relative_intensity": 4, "raman_active": false, "kinetic_energy": "O 73%, V 27%", "motion": "shifts VO₄ groups"}, {"frequency_cm-1": 233, "symmetry": "B2g", "relative_intensity": null, "raman_active": true, "kinetic_energy": "O 75%, V 24%"}, {"frequency_cm-1": 233, "symmetry": "Ag", "relative_intensity": null, "raman_active": true, "kinetic_energy": "O 82%, Sb 16%", "motion": "turns VO₄ groups"}, {"frequency_cm-1": 248, "symmetry": "B3g", "relative_intensity": null, "raman_active": true, "kinetic_energy": "O 83%, Sb 16%", "motion": "turns VO₄ groups"}, {"frequency_cm-1": 254, "symmetry": "B1g", "relative_intensity": null, "raman_active": true, "kinetic_energy": "O 51%, Sb 26%, V 23%"}, {"frequency_cm-1": 276, "symmetry": "B2u (∥ b)", "relative_intensity": 2, "raman_active": false, "kinetic_energy": "O 80%, V 19%", "motion": "bends VO₄ groups"}, {"frequency_cm-1": 276, "symmetry": "Au", "relative_intensity": null, "raman_active": false, "kinetic_energy": "O 51%, V 49%", "motion": "shifts VO₄ groups"}, {"frequency_cm-1": 282, "symmetry": "B1u (∥ c)", "relative_intensity": 4, "raman_active": false, "kinetic_energy": "O 73%, V 26%", "motion": "turns VO₄ groups"}, {"frequency_cm-1": 293, "symmetry": "B3g", "relative_intensity": null, "raman_active": true, "kinetic_energy": "O 65%, V 32%"}, {"frequency_cm-1": 306, "symmetry": "B1g", "relative_intensity": null, "raman_active": true, "kinetic_energy": "O 90%", "motion": "bends VO₄ groups"}, {"frequency_cm-1": 324, "symmetry": "Au", "relative_intensity": null, "raman_active": false, "kinetic_energy": "O 89%"}, {"frequency_cm-1": 324, "symmetry": "B3g", "relative_intensity": null, "raman_active": true, "kinetic_energy": "O 73%, V 27%", "motion": "bends VO₄ groups"}, {"frequency_cm-1": 324, "symmetry": "B1u (∥ c)", "relative_intensity": 13, "raman_active": false, "kinetic_energy": "V 61%, O 33%"}, {"frequency_cm-1": 331, "symmetry": "B2u (∥ b)", "relative_intensity": 30, "raman_active": false, "kinetic_energy": "O 49%, V 40%"}, {"frequency_cm-1": 334, "symmetry": "B2g", "relative_intensity": null, "raman_active": true, "kinetic_energy": "V 66%, Sb 18%, O 15%"}, {"frequency_cm-1": 337, "symmetry": "Au", "relative_intensity": null, "raman_active": false, "kinetic_energy": "O 96%", "motion": "bends VO₄ groups"}, {"frequency_cm-1": 360, "symmetry": "B3u (∥ a)", "relative_intensity": 18, "raman_active": false, "kinetic_energy": "O 98%", "motion": "bends VO₄ groups"}, {"frequency_cm-1": 382, "symmetry": "B2g", "relative_intensity": null, "raman_active": true, "kinetic_energy": "O 77%, V 21%", "motion": "bends VO₄ groups"}, {"frequency_cm-1": 383, "symmetry": "B3u (∥ a)", "relative_intensity": 3, "raman_active": false, "kinetic_energy": "O 86%", "motion": "bends VO₄ groups"}, {"frequency_cm-1": 384, "symmetry": "Ag", "relative_intensity": null, "raman_active": true, "kinetic_energy": "O 89%", "motion": "bends VO₄ groups"}, {"frequency_cm-1": 388, "symmetry": "Ag", "relative_intensity": null, "raman_active": true, "kinetic_energy": "O 89%", "motion": "bends VO₄ groups"}, {"frequency_cm-1": 401, "symmetry": "B1u (∥ c)", "relative_intensity": 6, "raman_active": false, "kinetic_energy": "O 74%, V 23%", "motion": "bends VO₄ groups"}, {"frequency_cm-1": 402, "symmetry": "B2u (∥ b)", "relative_intensity": 14, "raman_active": false, "kinetic_energy": "O 54%, V 40%", "motion": "bends VO₄ groups"}, {"frequency_cm-1": 425, "symmetry": "B3u (∥ a)", "relative_intensity": 49, "raman_active": false, "kinetic_energy": "O 81%, V 17%", "motion": "bends VO₄ groups"}, {"frequency_cm-1": 430, "symmetry": "B1g", "relative_intensity": null, "raman_active": true, "kinetic_energy": "O 49%, V 48%", "motion": "bends VO₄ groups"}, {"frequency_cm-1": 430, "symmetry": "B3g", "relative_intensity": null, "raman_active": true, "kinetic_energy": "O 92%", "motion": "bends VO₄ groups"}, {"frequency_cm-1": 433, "symmetry": "Au", "relative_intensity": null, "raman_active": false, "kinetic_energy": "O 95%", "motion": "bends VO₄ groups"}, {"frequency_cm-1": 456, "symmetry": "B1u (∥ c)", "relative_intensity": 5, "raman_active": false, "kinetic_energy": "O 99%", "motion": "stretches Sb–O"}, {"frequency_cm-1": 462, "symmetry": "B2g", "relative_intensity": null, "raman_active": true, "kinetic_energy": "O 97%", "motion": "stretches Sb–O"}, {"frequency_cm-1": 471, "symmetry": "B1g", "relative_intensity": null, "raman_active": true, "kinetic_energy": "O 97%", "motion": "stretches Sb–O"}, {"frequency_cm-1": 471, "symmetry": "B3g", "relative_intensity": null, "raman_active": true, "kinetic_energy": "O 94%", "motion": "bends VO₄ groups"}, {"frequency_cm-1": 486, "symmetry": "Ag", "relative_intensity": null, "raman_active": true, "kinetic_energy": "O 92%", "motion": "bends VO₄ groups"}, {"frequency_cm-1": 508, "symmetry": "B2u (∥ b)", "relative_intensity": 69, "raman_active": false, "kinetic_energy": "O 95%", "motion": "stretches Sb–O"}, {"frequency_cm-1": 553, "symmetry": "Au", "relative_intensity": null, "raman_active": false, "kinetic_energy": "O 91%", "motion": "bends VO₄ groups"}, {"frequency_cm-1": 572, "symmetry": "B1u (∥ c)", "relative_intensity": 100, "raman_active": false, "kinetic_energy": "O 91%", "motion": "stretches Sb–O"}, {"frequency_cm-1": 583, "symmetry": "Au", "relative_intensity": null, "raman_active": false, "kinetic_energy": "O 80%, V 17%", "motion": "stretches V–O"}, {"frequency_cm-1": 599, "symmetry": "B2g", "relative_intensity": null, "raman_active": true, "kinetic_energy": "O 97%", "motion": "stretches V–O antisymmetrically"}, {"frequency_cm-1": 643, "symmetry": "B3g", "relative_intensity": null, "raman_active": true, "kinetic_energy": "O 86%", "motion": "stretches V–O"}, {"frequency_cm-1": 662, "symmetry": "B3u (∥ a)", "relative_intensity": 2, "raman_active": false, "kinetic_energy": "O 92%", "motion": "stretches V–O"}, {"frequency_cm-1": 693, "symmetry": "B2g", "relative_intensity": null, "raman_active": true, "kinetic_energy": "O 81%, V 19%", "motion": "stretches V–O antisymmetrically"}, {"frequency_cm-1": 706, "symmetry": "Ag", "relative_intensity": null, "raman_active": true, "kinetic_energy": "O 97%", "motion": "stretches V–O"}, {"frequency_cm-1": 712, "symmetry": "B1u (∥ c)", "relative_intensity": 83, "raman_active": false, "kinetic_energy": "O 83%, V 16%", "motion": "stretches V–O antisymmetrically"}, {"frequency_cm-1": 720, "symmetry": "B1g", "relative_intensity": null, "raman_active": true, "kinetic_energy": "O 88%", "motion": "stretches V–O antisymmetrically"}, {"frequency_cm-1": 809, "symmetry": "B3u (∥ a)", "relative_intensity": 56, "raman_active": false, "kinetic_energy": "O 86%", "motion": "stretches V–O"}, {"frequency_cm-1": 811, "symmetry": "Ag", "relative_intensity": null, "raman_active": true, "kinetic_energy": "O 87%", "motion": "stretches V–O"}, {"frequency_cm-1": 869, "symmetry": "B2u (∥ b)", "relative_intensity": 16, "raman_active": false, "kinetic_energy": "O 65%, V 35%", "motion": "stretches V–O antisymmetrically"}, {"frequency_cm-1": 901, "symmetry": "B1g", "relative_intensity": null, "raman_active": true, "kinetic_energy": "O 66%, V 34%", "motion": "stretches V–O antisymmetrically"}, {"frequency_cm-1": 950, "symmetry": "B3g", "relative_intensity": null, "raman_active": true, "kinetic_energy": "O 87%", "motion": "stretches V–O"}, {"frequency_cm-1": 951, "symmetry": "Au", "relative_intensity": null, "raman_active": false, "kinetic_energy": "O 86%", "motion": "stretches V–O"}]}, "structure": {"cell": {"a": 5.531, "b": 11.317, "c": 4.79}, "sites": [["V", "4d", 0.1555, 0.25, 0.25], ["Sb", "4c", 0.25, 0, 0.7019], ["O", "8e", 0.0789, 0.0986, 0.4105], ["O", "8e", 0.1602, 0.7021, 0.4982]], "relaxed_in": "r²SCAN", "starting_structure": "a guess, made by putting other elements into another crystal's structure, and relaxing or resizing it with learned potentials"}, "ground_state": {"method": "r²SCAN", "program": "dft", "energy_above_hull_meV_per_atom": 22, "magnetic_order": "none"}, "notes_on_the_results": {"notes": ["The second strongest line, at 712 cm⁻¹, is 83% as strong as the strongest, so a small error could make them change places.", "The Born charges, as means over directions and each element's atoms, are 5.87 for V, 4.38 for Sb and −2.56 for O. A line's dipole needn't follow from the mean Born charges, since their principal values run from 4.55 to 6.98 for V and from −4.81 to −0.87 for O.", "The lowest vibration at Γ, at 15i cm⁻¹, is too near zero to tell whether the crystal would distort.", "The remaining notes are on the crystal's structure and ground state.", "The crystal lies 22 meV per atom above another structure of this formula, one from the Materials Project in space group I4_1md."]}, "run_times": {"this_property": ["r²SCAN DFPT Γ-point phonons, permittivity and Born charges with their ground state (24 atoms, 48 k-points, further k-points of its own for the field's response): 43 s on 16 vCPUs (AMD EPYC).", "r²SCAN DFPT Γ-point phonons with their ground state (24 atoms, 210 k-points): 5.0 min on 16 vCPUs (Intel Xeon).", "Together these used 91 vCPU-minutes."]}}